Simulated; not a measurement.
{"formula": "ZnSiAsP", "space_group": "I2_12_12_1", "property": "point defect", "of": {"defect": "O on P's site"}, "method": {"name": "HSE06 supercell at one k-point, with the atoms held where r²SCAN left them after a search in PBEsol, and corrected for its size", "program": "VASP 6.6.1, with our DFT code for the band gap and the permittivities, and pydefect 0.10.1 for the correction"}, "notes": ["Charges from +1 to −1 were calculated, in a supercell of 48 atoms whose images lie 10.2 Å apart. There, at one mean-value k-point, away from Γ, VASP relaxed eleven defect structures with PBEsol, and then, with r²SCAN, the best at each charge that the defect held. A relaxation stops, often at its first step in the second functional, once it is predicted to gain under 4 meV more in the first or 8 meV in the second, and that gain is counted. One that runs out of steps may have up to 50 meV left. The size correction (after Kumagai and Oba) uses a static permittivity of 11.9.", "Only the nearest neighbours are listed, so longer bonds may be left out.", "The remaining notes are on the crystal's structure and ground state.", "The gap in r²SCAN is typically 20 to 30% too narrow, by our tests."], "structure": {"cell": {"a": 5.471, "b": 5.509, "c": 10.694}, "sites": [["Zn", "4c", 0, 0.25, 0.1175], ["Si", "4c", 0, 0.25, 0.6213], ["As", "4a", 0.26, 0, 0.25], ["P", "4b", 0.25, 0.5197, 0]], "relaxed_in": "r²SCAN", "starting_structure": "a calculated one from the Materials Project"}, "values": {"host_band_gap_eV": 1.81, "stable_charges": [1, -1], "transition_levels": [{"charges": "+1/-1", "above_valence_band_eV": 1.38, "below_conduction_band_eV": 0.44}]}, "ground_state": {"method": "r²SCAN", "program": "our DFT code", "energy_above_hull_meV_per_atom": 8, "magnetic_order": "none"}, "notes_on_the_results": {"notes": ["VASP then ran HSE06 on three of the defect's structures and on the perfect cell, with the atoms held. Those are the states that were stable in r²SCAN or might become so, and the hybrid hasn't tested any other charge. The valence-band top is the perfect cell's highest level, moved by r²SCAN's step from its k-point to the true top, and the gap of 1.8 eV is HSE06's by our DFT code.", "As the Fermi level rises through the gap, the defect's charge goes from +1 to −1. (+1/−1) lies 1.38 eV above the valence-band top and 0.44 eV below the conduction-band bottom. It takes more than one electron at once (negative U), and there the charge 0 lies 0.39 eV higher.", "Counting from the valence-band top, the study from r²SCAN's energies, in the same gap, has (+1/−1) unsettled at 1.32 eV.", "At a charge of +1, it has 2 Si at 1.70 Å, where P had 2 Si at 2.27 Å and 2 Zn at 2.38 Å (of which 2 Zn are now 3.39 to 3.45 Å away), and lies 0.8 Å off the site. At a charge of −1, it has 1 Si at 1.64 Å and 2 Zn at 2.03 to 2.22 Å, where P had 2 Si at 2.27 Å and 2 Zn at 2.38 Å (of which 1 Si is now 2.98 Å away), and lies 0.9 Å off the site, and one Zn atom has moved 0.8 Å towards the defect's site."], "on_the_method": {"known_error": "Twenty donors' levels were 0.13 eV from measured ones on average, but the eight deeper than 0.1 eV were 0.3 off and the worst 1.2."}}, "run_times": {"this_property": ["Our DFT code, r²SCAN single point (8 atoms, 72 k-points): 11 s on 4 vCPUs (Intel Xeon Platinum 8259CL).", "Our DFT code, HSE06 single point with band energies (8 atoms, 5×5×5 k-mesh, bands at 3 k-points): 69 s on 16 vCPUs (AMD EPYC).", "Our DFT code, r²SCAN single point with band energies (8 atoms, 128 k-points, bands at 4 k-points): 10 s on 4 vCPUs (AMD EPYC).", "Our DFT code, r²SCAN DFPT Γ-point phonons, permittivity and Born charges with their ground state (8 atoms, 128 k-points, 432-point k-mesh for the density and further k-points of its own for the field's response): 43 s on 16 vCPUs (AMD EPYC).", "pydefect, finite-size charge corrections, 15 runs: 2 s each on 4 vCPUs, summing to 30 s.", "Its runs, timed or not, include those on the perfect crystal, and the semilocal search for the defect's structures."]}}